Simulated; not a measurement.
{"formula": "LiLuF4", "space_group": "I4_1/a", "property": "Bader charges", "method": {"name": "r²SCAN, with Bader's analysis of the density", "program": "our DFT code", "known_error": "In our tests on over 100 crystals, our DFT code's and VASP's mean charges of an element differed by 0.01 e in the median, and by about 0.3 e at most, in perchlorates, where our DFT code's match a calculation with all the electrons."}, "notes": ["A Bader charge is not an oxidation state: in a salt it's usually smaller, and in an alloy it also counts how the atoms share the space.", "Our own script averages the atoms' charges, and gives any maximum of the density on a bond between two like atoms of a non-metal or metalloid to those atoms.", "The remaining notes are on the crystal's structure and ground state.", "r²SCAN puts Lu's filled 4f levels above fluorine's 2p band, so a fluoride's gap can be too narrow in r²SCAN. In our tests two Lu fluorides' gaps lay 1.2 to 1.3 eV under those with Y in place of Lu, against 0.2 to 0.3 in HSE06.", "The gap of a halide in r²SCAN is typically 25 to 35% too narrow, by our tests."], "values": {"mean_charges_e": {"Li": 0.92, "Lu": 2.38, "F": -0.82}, "mean_basin_volumes_Å3": {"Li": 3.0, "Lu": 11.1, "F": 13.6}}, "structure": {"origin_choice": 2, "cell": {"a": 5.11, "c": 10.511}, "sites": [["Li", "4a", 0, 0.25, 0.125], ["Lu", "4b", 0, 0.25, 0.625], ["F", "16f", 0.1665, 0.033, 0.7942]], "relaxed_in": "r²SCAN", "starting_structure": "a calculated one from the Materials Project"}, "ground_state": {"method": "r²SCAN", "program": "our DFT code", "energy_above_hull_meV_per_atom": 0, "magnetic_order": "none"}, "notes_on_the_results": {"notes": ["The remaining notes are on the crystal's structure and ground state.", "The crystal's relaxation began in space group C2/c with 12 atoms in the primitive cell, and ended within 0.03 Å of the higher symmetry of space group I4_1/a."]}, "run_times": {"this_property": ["Our DFT code, r²SCAN single point with Bader charges (12 atoms, 300 k-points): 13 s on 4 vCPUs (AMD EPYC)."]}}